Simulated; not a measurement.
{"reaction": "[Si(C₂H₃O₂)(OH)₄]⁻ + C₂H₄O₂ ⇌ [Si(C₂H₃O₂)₂(OH)₃]⁻ + H₂O", "what": "Exchange of hydroxide, oxide or water for C₂H₄O₂, to give Si(IV) with 2 × acetate, at a net charge of −1", "ligand": {"name": "acetate", "as_a_neutral_molecule": "C₂H₄O₂", "SMILES_without_its_movable_protons,_and_with_its_donors_numbered": "[O-:1]C(C)=[O:2]"}, "about": "An equilibrium in water at 25 °C and infinite dilution, of the sort that decides what wet etches, cleans and polishes dissolve and keep in solution. A complex here has one central atom, and is given in its lowest form found, with whatever number of bound waters that has. Ions and ligands are crossed to fill series, so many of these species would really precipitate, polymerise or react further, or form too slowly to be seen, and none of that is considered.", "series": ["Exchange of hydroxide, oxide or water for C₂H₄O₂, to give M(IV) with 2 × acetate, at a net charge of −1", "Exchange of hydroxide, oxide or water for L, with a charge of 0, to give Si(IV) with 2 × L, at a net charge of −1", "Exchange of hydroxide, oxide or water for C₂H₄O₂, to give Si(IV) with n × acetate, at a net charge of −1", "Exchange of hydroxide, oxide or water for C₂H₄O₂, to give Si(IV) with 2 × acetate, at a net charge of q"], "method": {"solvent": "There are two models of the water, both inside a continuum. The fuller one gives each solute 12 explicit outer waters, beyond any that are bound to its centre. The other has no outer waters. The continuum has no hydrogen bonds, and hydrates small or highly charged ions too weakly, so without outer waters a reaction that neutralises charge is often too favourable by many powers of ten.", "structures": "The learned potential OrbMol-v2, with a cheap continuum and corrections from DFT, searched the number of bound waters, the donors, the protons' places, the shape and the conformation. The lowest forms were then relaxed in B3LYP-D4 by PySCF, in C-PCM water with SMD's radii, with def2-SVP on H to F, def2-TZVP on heavier atoms (less the main groups' f functions), and diffuse functions on N, chalcogens and halogens. They were ranked by their free energy in ωB97M-V, the main method, less 8 kJ/mol for each bound water, which is our estimate of its gain from outer waters. The lowest was given outer waters, as were any close second and any likely form with one or two more bound waters, which may last only among outer ones. The lowest of those was then taken, by that method and the potential's vibrations, or by DFT's own where those were in doubt. It's used in every method. The model with no outer waters uses the form from which that cluster was begun, which needn't be its own lowest. Except under its clusters, a species is described below as it is with no outer waters.", "outer_waters": "The learned potential searched about 250 arrangements of the outer waters on that form, and B3LYP-D4 relaxed the whole of the likeliest cluster in which the solute keeps its protons and ligands. Its vibrations are from one-sided differences of DFT's forces, less the potential's estimate of their anharmonic error. A solute X has the chemical potential of X(H₂O)₁₂, less that of (H₂O)₁₂ at a twelfth of the liquid's concentration. One minimum so stands for the liquid's many arrangements. Bound waters may come off as it relaxes, which leaves more than 12 outer ones, and those further ones are subtracted at water's own chemical potential. The solute's conformation isn't searched again among the waters, so it may keep an inner hydrogen bond that they would really open. A free ligand, or an ion with only water's ligands, usually has the mean of two or three independent searches. Any CCSD(T) value with outer waters is ωB97M-V's, plus what CCSD(T) changes in the reaction without them, in which each proton is for this counted as H₃O⁺ less H₂O. There is none if a species has another form among the waters.", "free_energies": "All methods share the terms for nuclear motion: a rigid rotor with B3LYP-D4's unscaled harmonic vibrations, from differences of its forces, with Grimme's free-rotor entropy for modes under about 100 cm⁻¹. Small imaginary wavenumbers, which waters' nearly free turns often give, count as real. The terms include the spin's multiplicity and the symmetry number, which for a complex and its clusters is that of its donors on the nearest ideal polyhedron, halved if it's chiral and its ligand isn't. A linear complex has the whole molecule's, if that is larger. Other forms, conformers and orbital degeneracy aren't counted. Solutes are at 1 mol/L, and water is the pure liquid.", "energies": "Final energies are single points by PySCF, in the def2-TZVPD basis with density fitting, in SMD's continuum of water at 25 °C, with SMD18's radii for Br and I and at least 2 Å for each metal. Elements past Kr have def2's scalar-relativistic core potentials, and there is no other relativity, no spin–orbit coupling and no counterpoise correction. The second continuum is C-PCM, with 1.2 times the van der Waals radii (1.32 Å for H, and at least 2.4 Å for metals) and no surface tensions. The values in a vacuum are on the same structures. There most ions with two or more negative charges don't bind their last electrons, which only the basis holds in. CCSD(T) is a composite estimate of its basis limit in a vacuum, with ωB97M-V's solvation energy added: Hartree–Fock in quadruple zeta, MP2's correlation extrapolated from triple and quadruple zeta (both by PySCF), and Psi4's DLPNO-CCSD(T) less its local MP2 in triple zeta, with its normal cut-offs, but for a tight one on pairs and looser ones on triples. The bases are jun-cc-pV(n+d)Z for H, B to F and Al to Cl, cc-pwCVnZ for the d block, and aug-cc-pwCVnZ less its highest diffuse shell for the heavier p block, with core potentials from Cu on. The d block's outer cores and the heavier p block's d shells are correlated, and other cores are frozen. On 14 small reactions of ours, the local approximation was 0.014 eV (0.6% of their mean size) from canonical CCSD(T) on average, and at most 0.04 eV (3%), and bound every complex a little too weakly.", "water": "With outer waters, a water molecule's chemical potential is the step from (H₂O)₁₂ to (H₂O)₁₃, by the means of about 16 searches of each. Without them, it's that of one molecule in the continuum, at 55.34 mol/L.", "properties": "Charges, spins and Wiberg's bond orders are of ωB97M-V's orbitals in SMD, in intrinsic atomic orbitals that are built on the free atoms' Hartree–Fock orbitals. The frontier levels are that calculation's too, where the lowest empty one is often a diffuse state, and the dipole is about the centre of mass.", "tests": "Of 464 species that were searched again with twice the starts, 13 came out over 14 kJ/mol lower with outer waters, which is 2.5 powers of ten in a constant, and 13 as much higher. The largest fall was 25 kJ/mol. Of 925 searches of outer waters on ions that had several, 1 ended over 25 kJ/mol above their middle one, or the lower of two. Such a stray is left out, but wouldn't be noticed in a complex with a ligand, which nearly always has only one. In 189 reactions with no outer waters, ωB97M-V/def2-QZVPPD was 2.9 kJ/mol from the main method on average (4.2% of their free energies' mean size). In 189 reactions with no outer waters, ωB97M-V by Psi4 was 0.9 kJ/mol from the main method on average (1.3% of their free energies' mean size).", "runs": "The runs below include those on rival forms, whose warnings needn't apply to the forms that are used."}, "results": [{"model": "with 12 outer waters", "equation": "[Si(C₂H₃O₂)(OH)₄]⁻ + C₂H₄O₂ ⇌ [Si(C₂H₃O₂)₂(OH)₃]⁻ + H₂O", "known_error": "We found too few measured constants of this sort to check it. As a rough guide, this is the check of our binding constants. Against 553 binding constants that were measured, or follow from measured constants, ωB97M-V's values with 12 outer waters were 2.5 powers of ten off on average (50% of their mean size), with a mean error of +1.8.", "scatter": "Independent searches of one solute's outer waters scatter by about 6 kJ/mol, which here is a standard deviation of about 1.5 in the value.", "log₁₀ K of exchange": {"ωB97M-V": 1.9, "PBE0-D3(BJ)": 1.5, "r²SCAN-D4": 1.3, "CCSD(T)": 2.0}, "agreement": "The 4 methods agree in sign, and span 0.7, or 37% of ωB97M-V's value. They share the structures and the model of the water, whose errors aren't in that spread."}, {"model": "with no outer waters", "equation": "[Si(C₂H₃O₂)(OH)₄]⁻ + C₂H₄O₂ ⇌ [Si(C₂H₃O₂)₂(OH)₃]⁻ + H₂O", "known_error": "We found too few measured constants of this sort to check it. As a rough guide, this is the check of our binding constants. Against 553 binding constants that were measured, or follow from measured constants, ωB97M-V's values with no outer waters were 9.3 powers of ten off on average (185% of their mean size), with a mean error of +9.3.", "log₁₀ K of exchange": {"ωB97M-V": 1.0, "PBE0-D3(BJ)": 1.5, "r²SCAN-D4": 1.4, "LC-ωPBE-D3(BJ)": 1.3, "CCSD(T)": 1.2}, "agreement": "The 5 methods agree in sign, and span 0.5, or 50% of ωB97M-V's value. They share the structures and the model of the water, whose errors aren't in that spread.", "in_another_continuum": {"ωB97M-V in C-PCM": 1.6}}], "free_energy's_parts_kJ_per_mol": {"ωB97M-V energy in a vacuum": -43.6, "ωB97M-V SMD solvation": 17.2, "B3LYP-D4 nuclear motion, with spin and symmetry": 20.4, "total with no outer waters": -5.9, "ωB97M-V change to the model with outer waters": -5.0, "total with 12 outer waters": -10.9}, "species": [{"species": "[Si(C₂H₃O₂)(OH)₄]⁻", "spin": "singlet", "coordination_number": 5, "shape": "trigonal bipyramidal", "opposite_each_other": ["OH and carboxyl O of C₂H₃O₂"], "bonds_to_the_centre": [{"donor": "carboxyl O of C₂H₃O₂", "B3LYP-D4_lengths_Å": [1.935], "ωB97M-V_bond_orders": [0.39]}, {"donor": "OH", "B3LYP-D4_lengths_Å": [1.666, 1.68, 1.685, 1.741], "ωB97M-V_bond_orders": [0.72, 0.68, 0.68, 0.59]}], "ωB97M-V_charges_e": {"Si": 1.86, "C₂H₃O₂": -0.63, "OH, on average": -0.56}, "most_positive_proton": {"on": "O", "ωB97M-V_charge_e": 0.401, "B3LYP-D4_bond_length_Å": 0.968}, "ωB97M-V_levels_eV": {"highest filled": -10.1, "lowest empty": 0.798}, "ωB97M-V_dipole_D": 2.28, "ωB97M-V_SMD_solvation_energy_kJ_per_mol": -272.5, "CCSD_T1_diagnostic": 0.0139, "B3LYP-D4_zero_point_energy_kJ_per_mol": 286.2, "symmetry_number": 3, "searched": {"relaxations by the learned potential": 528, "constitutions ranked by DFT": 21, "forms that DFT began to relax": 12}, "other_forms": [{"form": "[SiO(C₂H₃O₂)(OH)₂]⁻", "spin": "singlet", "shape": "tetrahedral", "donors": {"carboxyl O of C₂H₃O₂": 1, "OH": 2, "O": 1}, "free_energy_above_it_with_no_outer_waters_kJ_per_mol": {"ωB97M-V": 12.7, "PBE0-D3(BJ)": 13.6, "r²SCAN-D4": 17.0, "LC-ωPBE-D3(BJ)": 12.1}}], "its_clusters_with_outer_waters": [{"hydrogen_bonds_given_to_the_outer_waters": 2, "hydrogen_bonds_taken_from_them": 8, "ωB97M-V_charge_on_them_e": -0.37, "B3LYP-D4_bonds_to_the_centre_Å": {"carboxyl O of C₂H₃O₂": [1.904], "OH": [1.665, 1.675, 1.691, 1.742]}, "ωB97M-V_chemical_potential_less_that_with_no_outer_waters_kJ_per_mol": -0.3}]}, {"species": "C₂H₄O₂", "spin": "singlet", "the_ligands'_movable_protons_are_on": {"carboxyl O": 1}, "most_positive_proton": {"on": "O", "ωB97M-V_charge_e": 0.427, "B3LYP-D4_bond_length_Å": 0.976}, "ωB97M-V_most_negative_donor's_charge_e": -0.61, "ωB97M-V_levels_eV": {"highest filled": -10.77, "lowest empty": 0.988}, "ωB97M-V_dipole_D": 2.73, "ωB97M-V_SMD_solvation_energy_kJ_per_mol": -27.4, "CCSD_T1_diagnostic": 0.0145, "B3LYP-D4_zero_point_energy_kJ_per_mol": 159.4, "symmetry_number": 1, "searched": {"relaxations by the learned potential": 132, "constitutions ranked by DFT": 1, "forms that DFT began to relax": 3}, "its_clusters_with_outer_waters": [{"hydrogen_bonds_given_to_the_outer_waters": 1, "hydrogen_bonds_taken_from_them": 2, "ωB97M-V_charge_on_them_e": 0.03, "ωB97M-V_chemical_potential_less_that_with_no_outer_waters_kJ_per_mol": 9.3}, {"hydrogen_bonds_given_to_the_outer_waters": 1, "hydrogen_bonds_taken_from_them": 3, "ωB97M-V_charge_on_them_e": -0.03, "ωB97M-V_chemical_potential_less_that_with_no_outer_waters_kJ_per_mol": 13.1}, {"hydrogen_bonds_given_to_the_outer_waters": 1, "hydrogen_bonds_taken_from_them": 2, "ωB97M-V_charge_on_them_e": 0.03, "ωB97M-V_chemical_potential_less_that_with_no_outer_waters_kJ_per_mol": 9.5}]}, {"species": "[Si(C₂H₃O₂)₂(OH)₃]⁻", "spin": "singlet", "coordination_number": 5, "shape": "trigonal bipyramidal", "opposite_each_other": ["carboxyl O of C₂H₃O₂ and carboxyl O of C₂H₃O₂"], "bonds_to_the_centre": [{"donor": "carboxyl O of C₂H₃O₂", "B3LYP-D4_lengths_Å": [1.841, 1.879], "ωB97M-V_bond_orders": [0.45, 0.43]}, {"donor": "OH", "B3LYP-D4_lengths_Å": [1.656, 1.656, 1.67], "ωB97M-V_bond_orders": [0.73, 0.73, 0.7]}], "ωB97M-V_charges_e": {"Si": 1.86, "C₂H₃O₂, on average": -0.6, "OH, on average": -0.55}, "most_positive_proton": {"on": "O", "ωB97M-V_charge_e": 0.406, "B3LYP-D4_bond_length_Å": 0.968}, "ωB97M-V_levels_eV": {"highest filled": -10.194, "lowest empty": 0.82}, "ωB97M-V_dipole_D": 3.63, "ωB97M-V_SMD_solvation_energy_kJ_per_mol": -251.9, "CCSD_T1_diagnostic": 0.0146, "B3LYP-D4_zero_point_energy_kJ_per_mol": 386.3, "symmetry_number": 6, "searched": {"relaxations by the learned potential": 220, "constitutions ranked by DFT": 8, "forms that DFT began to relax": 6}, "B3LYP-D4_harmonic_wavenumbers_cm⁻¹": "16 41 44 56 69 73 154 181 205 212 231 322 349 372 388 392 402 428 517 545 609 612 678 682 706 736 753 864 892 930 951 959 1029 1030 1045 1046 1178 1189 1338 1340 1407 1408 1420 1421 1429 1431 1615 1619 3047 3047 3128 3129 3168 3169 3376 3387 3818", "B3LYP-D4_atoms_Å": "Si 0.000 0.000 0.000; O -1.083 -0.442 1.471; C -2.277 -0.090 1.831; C -2.759 -0.708 3.118; O -2.985 0.704 1.185; H -2.651 -1.802 3.067; H -2.121 -0.355 3.944; H -3.803 -0.440 3.320; O 1.170 0.478 -1.339; C 1.668 -0.155 -2.356; C 2.572 0.673 -3.231; O 1.429 -1.349 -2.609; H 3.378 1.107 -2.620; H 2.997 0.070 -4.042; H 1.995 1.511 -3.654; O -1.050 1.144 -0.575; O 1.200 0.431 1.079; O -0.144 -1.577 -0.484; H 0.932 0.334 2.004; H -1.890 1.166 -0.059; H 0.378 -1.756 -1.302", "its_clusters_with_outer_waters": [{"hydrogen_bonds_given_to_the_outer_waters": 1, "hydrogen_bonds_taken_from_them": 6, "ωB97M-V_charge_on_them_e": -0.25, "B3LYP-D4_bonds_to_the_centre_Å": {"carboxyl O of C₂H₃O₂": [1.849, 1.851], "OH": [1.656, 1.657, 1.665]}, "ωB97M-V_chemical_potential_less_that_with_no_outer_waters_kJ_per_mol": -3.6}], "the_first_cluster's_B3LYP-D4_atoms_Å": "Si 0.000 0.000 0.000; O -1.109 -0.349 1.440; C -2.381 -0.586 1.490; C -2.900 -1.016 2.833; O -3.130 -0.479 0.499; H -2.538 -2.038 3.029; H -2.493 -0.367 3.622; H -3.996 -1.008 2.854; O 1.150 0.446 -1.377; C 1.988 -0.234 -2.083; C 2.773 0.559 -3.089; O 2.162 -1.465 -1.946; H 3.463 1.223 -2.545; H 3.348 -0.101 -3.750; H 2.096 1.197 -3.675; O -1.178 0.826 -0.837; O 1.027 0.799 1.025; O 0.141 -1.635 -0.234; H 0.967 0.552 1.977; H -2.076 0.564 -0.534; H 0.862 -1.871 -0.861; O 2.125 -2.631 2.723; H 1.322 -3.093 2.397; H 2.655 -2.433 1.911; O -1.946 -4.887 -0.132; H -2.414 -4.107 -0.544; H -2.615 -5.580 -0.034; O 3.780 0.780 0.878; H 2.799 0.855 0.817; H 3.954 0.903 1.838; O 3.664 -1.950 0.522; H 3.154 -1.992 -0.308; H 3.787 -0.978 0.662; O -3.120 -2.746 -1.277; H -3.100 -1.957 -0.700; H -2.594 -2.500 -2.082; O 0.734 -3.435 -3.410; H 0.607 -4.147 -2.736; H 1.307 -2.776 -2.972; O 3.900 1.037 3.675; H 3.015 0.606 3.756; H 4.515 0.427 4.110; O 1.423 -0.160 3.556; H 0.791 -0.213 4.289; H 1.629 -1.102 3.300; O -1.713 -2.159 -3.531; H -1.520 -1.194 -3.576; H -0.830 -2.602 -3.497; O -1.194 0.576 -3.566; H -1.180 0.741 -2.592; H -1.962 1.066 -3.894; O -0.318 -3.498 1.689; H -0.194 -2.793 1.009; H -0.865 -4.161 1.222; O 0.356 -5.412 -1.524; H 0.278 -6.282 -1.943; H -0.500 -5.278 -1.047"}], "run_times": ["a search by a learned potential (OrbMol-v2, with a cheap continuum), with single points by B3LYP-D4 in C-PCM water in PySCF, 3 runs (3 to 19 atoms): 18 to 169 s each on 8 vCPUs (AMD EPYC, Intel Xeon).", "relaxation of the likeliest forms by B3LYP-D4 in C-PCM water, in PySCF, 4 runs (16 to 21 atoms): 97 to 402 s each on 8 vCPUs (AMD EPYC, Intel Xeon).", "a search by a learned potential (OrbMol-v2, with a cheap continuum), with single points and forces by B3LYP-D4 in C-PCM water in PySCF, 2 runs (19 atoms): 215 to 312 s each on 8 vCPUs (AMD EPYC, Intel Xeon).", "relaxation of the likeliest forms by B3LYP-D4 in C-PCM water, in PySCF, 2 runs (3 to 8 atoms): 17 to 38 s each on 4 vCPUs (AMD EPYC).", "vibrations by B3LYP-D4 in C-PCM water, in PySCF, 3 runs (3 to 13 atoms): 5 to 311 s each on 4 vCPUs (AMD EPYC, Intel Xeon).", "def2-TZVPD single points in PySCF, in four functionals in SMD water, and in ωB97M-V also in C-PCM and a vacuum, 7 runs (3 to 21 atoms): 11 to 645 s each on 4 vCPUs (AMD EPYC).", "vibrations by B3LYP-D4 in C-PCM water, in PySCF, 2 runs (16 to 21 atoms): 199 to 515 s each on 16 vCPUs (AMD EPYC, Intel Xeon).", "a search for forms with more bound waters by a learned potential (OrbMol-v2, with a cheap continuum), with single points by B3LYP-D4 in C-PCM water in PySCF, 2 runs (19 to 24 atoms): 44 to 71 s each on 8 vCPUs (AMD EPYC).", "a search of outer waters by a learned potential (OrbMol-v2, with a cheap continuum), 5 runs (44 to 57 atoms): 496 to 844 s each on 32 vCPUs (AMD EPYC, Intel Xeon).", "relaxation with outer waters by B3LYP-D4 in C-PCM water, in PySCF, 5 runs (44 to 57 atoms): 288 to 767 s each on 16 vCPUs (AMD EPYC, Intel Xeon).", "vibrations with outer waters by B3LYP-D4 in C-PCM water, in PySCF, 8 runs (44 to 57 atoms): 1,165 to 2,985 s each on 32 vCPUs (AMD EPYC, Intel Xeon).", "def2-TZVPD single points in PySCF, in three functionals in SMD water (52 atoms): 1,261 s on 16 vCPUs (Intel Xeon).", "def2-TZVPD single points in PySCF, in three functionals in SMD water, 3 runs (44 atoms): 1,020 to 1,484 s each on 8 vCPUs (AMD EPYC, Intel Xeon).", "a search by a learned potential (OrbMol-v2, with a cheap continuum), with single points and forces by B3LYP-D4 in C-PCM water in PySCF (24 atoms): 399 s on 16 vCPUs (AMD EPYC).", "def2-TZVPD single points in PySCF, in three functionals in SMD water (57 atoms): 803 s on 32 vCPUs (Intel Xeon)."]}